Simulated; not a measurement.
{"formula": "SrFe2AsP", "space_group": "I4mm", "property": "band gap", "method": {"name": "HSE06, without phonons or spin–orbit coupling", "program": "dft", "known_error": "In our tests on 44 magnetic insulators of 3d metals, HSE06 missed the measured gap, mostly an edge of absorption, by 0.7 eV on average, and was usually too wide."}, "notes": ["Whether the gap is direct is judged in the zone of the magnetic cell, which is twice as large as the crystal's primitive cell and folds its bands.", "HSE06 can open a false gap in a magnetic chalcogenide, pnictide or intermetallic compound of V, Cr, Fe, Co or Ni that is really a metal, or make a real gap far too wide: in one of our tests three times the measured one.", "The remaining notes are on the crystal's structure and ground state.", "r²SCAN puts the magnetic metals Cr, Fe and Co too low in energy beside many of their compounds, so one that has been made can seem unstable, most of all where that element is among its competing phases.", "In square sheets of Fe in tetrahedra, r²SCAN gives moments that are too large, and often a gap. Real crystals with such sheets are mostly metals, with smaller moments or, as in FeSe and LiFeAs, no magnetic order.", "r²SCAN can give a metal moments that are too large, or that the real one lacks, and can choose the wrong order."], "caution": "The crystal's structure or ground state is in some doubt; see the notes after the results.", "structure": {"cell": {"a": 3.911, "c": 12.34}, "sites": [["Sr", "2a", 0, 0, 0], ["Fe", "4b", 0, 0.5, 0.2411], ["As", "2a", 0, 0, 0.3568], ["P", "2a", 0, 0, 0.6414]], "relaxed_in": "r²SCAN", "starting_structure": "a calculated one from the Materials Project"}, "values": {"band_gap_eV": 0.09, "gap_type": "indirect", "least_direct_gap_eV": 0.57}, "ground_state": {"method": "r²SCAN", "program": "dft", "energy_above_hull_meV_per_atom": 5, "band_gap_eV": 0.0, "magnetic_order": "antiferromagnetic"}, "notes_on_the_results": {"notes": ["The remaining notes are on the crystal's structure and ground state.", "In its magnetic order, a distortion strains the crystal by up to 1.9%, which is averaged out in the structure that is given."]}, "run_times": {"this_property": ["HSE06 single point with band energies, 2 runs (10 atoms, 90 k-points, spin-polarised): 43 s (bands at 6 k-points) and 49 s (bands at 4 k-points) on 16 vCPUs (AMD EPYC).", "HSE06 single point (10 atoms, 90 k-points, spin-polarised): 27 s on 16 vCPUs (AMD EPYC).", "Together these used 32 vCPU-minutes."]}}